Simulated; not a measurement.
{"formula": "NaCaSiO3(OH)", "space_group": "P2_1", "property": "point defect", "of": {"defect": "interstitial O"}, "method": {"name": "r²SCAN supercell at one k-point, searched from several starting structures in PBEsol, corrected for its size, and set against HSE06's band edges", "program": "VASP 6.6.1, with our DFT code for the band edges and the permittivity, and pydefect 0.10.1 for the correction"}, "notes": ["Charges from +2 to −2 were calculated, in a supercell of 96 atoms whose images lie 9.8 Å apart. There, at one mean-value k-point, away from Γ, VASP relaxed 16 defect structures with PBEsol, and then, with r²SCAN, the best at each charge that the defect held. A relaxation stops, often at its first step in the second functional, once it is predicted to gain under 4 meV more in the first or 8 meV in the second, and that gain is counted. One that runs out of steps may have up to 50 meV left. The size correction (after Kumagai and Oba) uses a static permittivity of 6.8 to 12.1 by axis.", "The remaining notes are on the crystal's structure and ground state.", "The gap in r²SCAN is typically 20 to 30% too narrow, by our tests."], "caution": "Some of these results are doubtful; see the notes after them.", "structure": {"cell": {"a": 5.4, "b": 7.033, "c": 5.453, "beta": 116.46}, "sites": [["Na", "2a", 0.1376, 0, 0.2572], ["Ca", "2a", 0.504, 0.2516, -0.007], ["H", "2a", 0.4603, 0.268, 0.4639], ["Si", "2a", 0.1566, 0.5116, 0.3737], ["O", "2a", 0.1755, 0.0024, 0.802], ["O", "2a", 0.2651, 0.5047, 0.7032], ["O", "2a", 0.2885, 0.6928, 0.2884], ["O", "2a", 0.2888, 0.315, 0.2948]], "relaxed_in": "r²SCAN", "starting_structure": "a measured one from the Crystallography Open Database"}, "values": {"host_band_gap_eV": 6.29, "stable_charges": [1, 0, -2], "further_charges_may_be_stable": true, "transition_levels": [{"charges": "+1/0", "above_valence_band_eV": 1.21, "below_conduction_band_eV": 5.08}, {"charges": "0/-2", "above_valence_band_eV": 2.99, "below_conduction_band_eV": 3.31}], "formation_energy_with_fermi_level_at_valence_band_top_eV": {"+1": 1.3, "0": 2.52, "-1": 5.8, "-2": 8.49}, "formation_energy_with_fermi_level_in_mid_gap_eV": 2.2, "growth_for_these_energies": {"favours_the_defect": "most", "chemical_potentials_from_elements_at_0_K_eV": {"O": -1.1}, "in_equilibrium_with": ["O₂ gas at 1000 K and 1 bar"]}, "opposite_growth": {"chemical_potentials_from_elements_at_0_K_eV": {"O": -2.0}, "in_equilibrium_with": ["H₂ gas at 1000 K and 1 bar", "solid Na₂SiO₃ from the Materials Project", "solid Ca₂SiO₄ from the Materials Project"], "adds_to_formation_energy_eV": 0.9}, "unpaired_electrons": {"+1": 1, "0": 0, "-2": 0}, "capture_of_a_carrier": {"charge_before": -1, "captures": "hole", "zero_phonon_line_eV": 3.29, "relaxation_energy_eV": 3.02, "mean_phonon_energy_meV": null, "huang_rhys_factor": null, "classical_barrier_to_nonradiative_capture_eV": null, "emission_peak_if_radiative_eV": null, "emission_width_at_300_K_eV": null}}, "ground_state": {"method": "r²SCAN", "program": "our DFT code", "energy_above_hull_meV_per_atom": 0, "magnetic_order": "none"}, "notes_on_the_results": {"notes": ["Aligned by the mean electrostatic potential, HSE06's valence-band top lies 0.78 eV below r²SCAN's, and its conduction-band bottom 0.26 eV above r²SCAN's, whose gap is 5.25 eV with the supercell's settings. Unless it is said below, a deep level stays put while those edges move, so its depth changes by that edge's shift.", "The level (0/−2) takes more than one electron at once (negative U), and there the charge −1 lies 0.30 eV higher.", "At a charge of −2, it has 2 Si at 1.79 Å and 2 Na at 2.46 to 2.54 Å. At a charge of 0, it has 1 O at 1.49 Å. At a charge of +1, with one unpaired electron and 73% of the atoms' spin on two O, it has 1 O at 1.37 Å. At a charge of +2, it has 1 O at 1.38 Å.", "From its element at 0 K, whatever else that would form, it costs 1.10 eV less.", "At a charge of −1 the defect can capture a hole from the valence-band top, which frees 3.29 eV. The atoms then rearrange, by 20.8 amu^½ Å in mass-weighted distance, and give 3.02 eV to phonons, so the emission peaks at 0.26 eV. Of that relaxation, 0.39 eV is the correction for the cell's size, mostly for the ions' polarisation beyond it. The motion and its forces are only those within the cell. An atom moves by 1.5 Å or more, so that distance is too long if a like site lies nearer. By the forces that set off that motion, the phonons' mean energy is 20 meV, and so the Huang–Rhys factor is 151. That makes the band 0.58 eV wide at half its height in the cold, and 0.95 eV at 300 K. The two states' parabolas cross 0.01 eV up, which is the classical barrier to capture without light. Any error in HSE06's gap passes into these energies. This capture is at the level (0/−1), 3.29 eV above the valence-band top and 3.01 eV below the conduction-band bottom. That isn't among the levels above, since the state at a charge of −1 misses being stable by 0.30 eV where it comes nearest. In that state, with one unpaired electron and 61% of the atoms' spin on one O, it has 2 Si at 1.97 to 2.03 Å, 2 O at 2.29 Å, 2 Na at 2.49 to 2.53 Å, 2 H at 2.67 to 2.76 Å and 2 Ca at 2.79 Å. One pair of parabolas doesn't describe so long a move, so the phonons' energy, the Huang–Rhys factor and the barrier can't be trusted. By these energies so much of what the capture frees goes to phonons that it would hardly give light, so its peak and width are only for information. The hole is taken from its band's edge, though by this method it first traps itself in this crystal, by 1.17 eV, which would lower the zero-phonon line by as much. In our tests in GaN, this method's emission peaks were 0.15 to 0.9 eV too low.", "At a charge of +2, but for the move of the valence-band top to HSE06's, holes are bound hardly more deeply than in the perfect crystal, if at all, and may lie on the host. So that charge isn't counted. Whether a charge more positive than +1 is stable isn't known, since that turns on an energy that this method can't give.", "These numbers aren't settled, and are only for information. With the Fermi level at the valence-band top, the formation energy came out at 1.26 eV at a charge of +2. Counted from the valence-band top, the runs put the level (+2/+1) at 0.05 eV.", "H₂ and O₂ are taken as no richer than at 1000 K and 1 bar, and all else is at 0 K. With the Fermi level less than 2.05 eV below the conduction-band bottom its energy is below zero, so it would form until it had pushed the Fermi level back.", "By this method, the last hole at a charge of +1 is bound hardly more deeply, if at all, than one that traps itself in the perfect crystal, which gains 1.17 eV with its self-interaction avoided. So it may belong or pass to the host, and that charge may not be stable. Each charge's spin was chosen at a k-point that splits degenerate levels, and in PBEsol unless another came close there, so a higher one may be the true one. Only its likeliest places were calculated, so a lower one may have been missed. Only the nearest neighbours are listed, so longer bonds may be left out. HSE06 often makes so wide a gap too narrow, by a few tenths of an eV or, in the widest, by over 2 eV, so levels may lie further from one edge or both than is given, and one just inside the true gap may be missed. The edges' error also passes into the formation energies of charged states, and of those with a shallow or localised carrier."], "on_the_method": {"known_error": "This sort of defect wasn't checked systematically, but donors' levels deeper than 0.1 eV were 0.4 eV from measured ones on average, and anion vacancies' 0.6 eV; formation energies were 0.5 eV off for Schottky and Frenkel pairs, nearly all in halides, and a like calculation of neutral oxygen vacancies was 0.8 eV off."}}, "run_times": {"this_property": ["Our DFT code, r²SCAN single point (16 atoms, 48 k-points): 11 s on 4 vCPUs (Intel Xeon Platinum 8488C).", "Our DFT code, HSE06 single point with band energies (16 atoms, 32 k-points, bands at 1 k-point): 38 s on 16 vCPUs (AMD EPYC).", "Our DFT code, r²SCAN single point with band energies (16 atoms, 96 k-points, bands at 4 k-points): 22 s on 4 vCPUs (AMD EPYC).", "Our DFT code, r²SCAN DFPT Γ-point phonons, permittivity and Born charges with their ground state (16 atoms, 48 k-points, further k-points of its own for the field's response): 29 s on 16 vCPUs (AMD EPYC).", "pydefect, finite-size charge corrections, 16 runs: 2 to 6 s each on 4 vCPUs, summing to 43 s.", "Its runs, timed or not, include those on the perfect crystal, and any on an element, but not those behind its hull of competing phases."]}}